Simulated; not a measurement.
{"formula": "YMnF5", "space_group": "C2/c", "property": "magnetocrystalline anisotropy and orbital moments", "method": {"name": "r²SCAN with spin–orbit coupling, in the projected form, by second variation, without the spins' canting", "program": "dft", "known_error": "On insulators with first-row d³ or high-spin d⁵ ions in our tests, it missed the measured anisotropy by up to 0.35 meV per magnetic atom. On eight of those in the DFT code, second variation missed by up to 0.13 meV, which was half of that crystal's measured value, and gave the wrong sign for one with a tiny anisotropy. r²SCAN has no unique form for spins that can tilt. On 60 random magnets with small cells, in the DFT code but with older PAW data and coarser k-meshes, the spin–orbit part in its multicollinear form, which we trust less, differed from the projected form's by a median of 21%, and had the other sign for 6."}, "notes": ["These values belong to the calculated collinear order, which may well not be the real one, and another order would have others.", "The anisotropy is for 0 K, and includes the dipolar energy.", "An element's sites are numbered as they come in the structure.", "The remaining notes are on the crystal's structure and ground state.", "In our tests on five chlorides and bromides, the gap in r²SCAN with a U was up to 1.5 eV too narrow. We have tested no fluoride, whose gap may be several eV too narrow.", "r²SCAN+U can choose the wrong magnetic order, or give one to a crystal that really has none."], "caution": "Some of these results are doubtful; see the notes after them.", "structure": {"cell": {"a": 9.132, "b": 6.852, "c": 7.591, "beta": 113.96}, "sites": [["Y", "4e", 0, 0.4493, 0.25], ["Mn", "4a", 0, 0, 0], ["F", "4e", 0, 0.1238, 0.25], ["F", "8f", 0.009, 0.3187, 0.963], ["F", "8f", 0.245, 0.0287, 0.6288]], "relaxed_in": "r²SCAN+U (U = 1.7 eV on Mn)", "starting_structure": "a calculated one from the Alexandria database"}, "values": {"anisotropy_constant_MJ_per_m3": 0.016, "anisotropy_energy_meV_per_magnetic_atom": 0.011, "easy_axis": "[1 0 0.37]", "hard_axis": "[0.09 0 1]", "direction_is_clear_of_the_known_error": false}, "ground_state": {"method": "r²SCAN+U", "program": "dft", "energy_above_hull_meV_per_atom": 70, "magnetic_order": "antiferromagnetic"}, "notes_on_the_results": {"notes": ["In the calculated order, spins are opposed in all of the Mn–Mn pairs at 3.80 Å. The real crystal's pattern can be another.", "Spin–orbit coupling is added to the collinear state by second variation. In r²SCAN the spin moments within atomic spheres are Mn ±4.19, F3 ±0.03 μB. This calculation leaves out the U, so its moments and gap differ from the ground state's. Without spin–orbit coupling, and on a rough k-mesh, the gap is about 3.6 eV.", "The easiest direction comes out as [1 0 0.37]. Spins along b cost 0.0106 meV per magnetic atom more, and along [0.09 0 1], the hardest, 0.0808. The barrier between the first two is K = 0.0156 MJ/m³. K is less than semilocal functionals usually miss by in an insulator, so which direction is easier isn't settled.", "In meV per magnetic atom, the energy along b less that along [1 0 0.37] is made of +0.0071 from spin–orbit coupling in second variation and +0.0035 from the dipolar fields between the atoms (without a sample's shape). Half the change in each element's spin–orbit energy is Y −0.0003, Mn +0.0145, F −0.0063. That splits what two elements cause together equally between them, and would add up to the first part if second order were exact.", "Orbital moments projected on orthogonalised (Löwdin) atomic orbitals are all under 0.002 μB.", "The dipolar part is summed over the spin density of the run without spin–orbit coupling. It leaves out each atom's field on itself, taking an atom to be all the points that lie nearest to it. With touching spheres as the atoms, it would be −0.0039 meV per magnetic atom, in place of +0.0035.", "In its projected form, r²SCAN sees the spin density only along the direction that is being tested, so a tilt of the spins away from that direction has no exchange field. Symmetry lets the spins cant when they lie along some of these directions. The projected form leaves out the energy of that canting, which can exceed the whole anisotropy, and reverse its sign. Second variation in the multicollinear form, which includes canting but can also give an ion a false anisotropy, above all one of spin ½, would make the whole energy along b less that along [1 0 0.37] +0.0237 meV per magnetic atom, in place of +0.0106.", "The finest k-mesh has 384 points, with a smearing of 0.05 eV. The directions are compared by their free energies at that smearing. The PAW data and the cutoff, of 627 eV, are the defaults of the DFT code."]}, "run_times": {"this_property": ["r²SCAN single point (14 atoms, 48 k-points, spin-polarised): 35 s on 4 vCPUs (Intel Xeon).", "NumPy and SciPy, dipolar sum over the spin density: 20 s on 4 vCPUs (Intel Xeon).", "r²SCAN single point with force-theorem magnetic anisotropy, continued from the converged state, 2 runs (14 atoms, 48 k-points, 384-point k-mesh for the non-self-consistent bands, spin-polarised): 6.9 to 8.2 min each on 4 vCPUs (Intel Xeon).", "Together these used 64 vCPU-minutes."]}}